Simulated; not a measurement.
{"formula": "La3Cu4In2", "space_group": "C2/m", "property": "Bader charges", "method": {"name": "r²SCAN, with Bader's analysis of the density", "program": "our DFT code", "known_error": "In our tests on over 100 crystals, our DFT code's and VASP's mean charges of an element differed by 0.01 e in the median, and by about 0.3 e at most, in perchlorates, where our DFT code's match a calculation with all the electrons."}, "notes": ["Sites are numbered by element in the order of the structure's list, and are given only where an element's atoms differ by 0.05 e or more.", "A Bader charge is not an oxidation state: in a salt it's usually smaller, and in an alloy it also counts how the atoms share the space.", "Our own script averages the atoms' charges, and gives any maximum of the density on a bond between two like atoms of a non-metal or metalloid to those atoms.", "Electrons between the atoms, as in an electride, count as an atom's unless the density has a maximum there."], "values": {"mean_charges_e": {"La": 1.32, "Cu": -0.68, "In": -0.62}, "charges_of_unlike_sites_e": {"La1": 1.41, "La2": 1.28, "Cu1": -0.75, "Cu2": -0.61}, "mean_basin_volumes_Å3": {"La": 24.6, "Cu": 19.6, "In": 27.4}}, "structure": {"cell": {"a": 10.389, "b": 4.444, "c": 8.993, "beta": 95.72}, "sites": [["La", "2a", 0, 0, 0], ["La", "4i", 0.3717, 0, 0.6216], ["Cu", "4i", 0.0737, 0, 0.6237], ["Cu", "4i", 0.2771, 0, 0.9315], ["In", "4i", 0.3223, 0, 0.2253]], "relaxed_in": "r²SCAN", "starting_structure": "a calculated one from the Alexandria database"}, "ground_state": {"method": "r²SCAN", "program": "our DFT code", "energy_above_hull_meV_per_atom": 50, "magnetic_order": "none"}, "run_times": {"this_property": ["Our DFT code, r²SCAN single point with Bader charges (9 atoms, 450 k-points): 16 s on 16 vCPUs (AMD EPYC)."]}}